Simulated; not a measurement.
{"formula": "CsGeBr3", "space_group": "R3m", "property": "relaxed structure and ground state", "method": {"name": "PBE", "program": "VASP 6.6.1", "in_general": "The crystal is relaxed with density functional theory in VASP, a plane-wave PAW code, using PBE, a GGA functional, with spin. DFT starts from a learned potential's guess (PET-MAD or PET-OMat) where that lies near the starting structure, and from the starting structure too where the guess goes far. A few collinear magnetic orders are tried wherever a moment survives, and the relaxation keeps the starting symmetry unless such an order lowers it. All this is at 0 K, for perfectly ordered crystals, without zero-point energy, spin–orbit coupling, a Hubbard U or long-range dispersion forces. VASP gives the energies, forces and stresses, and our own optimiser moves the atoms and the cell, with the stress corrected for the finite cutoff."}, "structure": {"cell": {"a": 8.027, "c": 10.277}, "sites": [["Cs", "3a", 0, 0, 0], ["Ge", "3a", 0, 0, 0.4789], ["Br", "9b", 0.159, 0.841, 0.351]], "relaxed_in": "PBE", "starting_structure": "a calculated one from the Materials Project", "before_relaxation": {"space_group": "R3m", "cell": {"a": 7.939, "c": 10.005}, "sites": [["Cs", "3a", 0, 0, 0], ["Ge", "3a", 0, 0, 0.4758], ["Br", "9b", 0.1589, 0.8411, 0.3452]]}}, "values": {"volume_Å3_per_atom": 38.23, "density_g_per_cm3": 3.87, "formation_energy_eV_per_atom": -1.138, "band_gap_eV": 1.4, "least_direct_gap_eV": 1.4, "magnetic_order": "none"}, "notes_on_the_results": {"notes": ["Relaxed CsGeBr₃: space group R3m, 5 atoms in the primitive cell, 38.23 Å³ per atom, 3.87 g/cm³", "Neighbours: Cs has 12 Br (6 at 4.02, 3 at 4.05 and 3 at 4.23 Å) [CsBr₁₂ cuboctahedron]. Ge has 6 Br (3 at 2.57 and 3 at 3.21 Å) [GeBr₃ trigonal pyramid]. Br has 2 Ge at 2.57 and 3.21 Å (170° apart) and 4 Cs (2 at 4.02, 1 at 4.05 and 1 at 4.23 Å).", "Formation energy: −1.138 eV per atom, from bcc Cs (space group Im-3m), Ge (space group Fd-3m) and solid Br₂ (space group Cmce).", "Magnetism: no moments survive from a start with parallel spins.", "Band gap (PBE): 1.40 eV, direct, at the zone-boundary point k = (0, 0, 1.5). Here k is in the reciprocal axes of the conventional cell."]}, "run_times": {"this_calculation": ["VASP, PBE single point (5 atoms, 32 k-points, spin-polarised, light settings): 15 s on 16 vCPUs (Intel Xeon).", "The learned potential PET-OMat, finite-difference Hessian to precondition DFT's relaxation, 2 runs (5 atoms): 11 to 14 s each on 4 vCPUs (AMD EPYC).", "VASP, PBE relaxation, 2 runs (5 atoms): 58 s (108 k-points, 3 steps) and 59 s (32 k-points, 6 steps) on 16 vCPUs.", "VASP, PBE single point with band energies (5 atoms, 54 k-points, bands at 54 k-points): 40 s on 16 vCPUs (AMD EPYC).", "Together these used 48 vCPU-minutes."]}}